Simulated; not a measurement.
{"formula": "InGaF4", "space_group": "C2/m", "property": "orbital make-up of the electronic states", "method": {"name": "r²SCAN, with Löwdin's projections of the states", "program": "our DFT code", "known_error": "In our tests on 61 crystals, our DFT code and VASP agreed within 0.05 eV on a centre and 1 point on a share nine times in ten, but another choice of orbitals often changes a share by 10 to 60% of itself, and typically moves a centre by 0.1 eV, or by 0.3 for an early metal's d and 0.7 for a metal's p."}, "notes": ["Our DFT code projects the states on free atoms' orbitals, made orthogonal by Löwdin's method, and our own script averages over energy, so counts and shares are approximate.", "A shell's centre is the mean energy of the middle 80% of its filled states, over all its element's atoms, and its marks are the means around their 10% and 90% points. Its count includes its share of the bonds, so a formally empty shell has one too.", "What a shell has below the lowest energy that is counted, as in the 2s bands of N, O and F, is left out, so its count can be short.", "Energies are from the valence-band top, and states are counted down to −12 eV, or −17 for In 5s and Ga 4s. A shell may have gaps between its marks, so its centre is a mean and needn't be a level. Weight in a distant band can pull a mark far out, and the centre too.", "The shares of the highest filled and the lowest empty state are means over any states that are degenerate with them. Those within 0.3 eV can differ, since a flatter band nearby can outweigh that state.", "The rest of the states lies in shells that aren't named, such as most elements' outer s, or in no orbital, as between the atoms.", "These states are calculated without spin–orbit coupling, which would split In 5p.", "The remaining notes are on the crystal's structure and ground state.", "The gap of a halide in r²SCAN is typically 25 to 35% too narrow, by our tests."], "values": {"filled_shells": {"In 5s": {"electrons_per_atom": 1.7, "centre_eV": -1.43, "lower_mark_eV": -5.4, "upper_mark_eV": -0.2}, "In 5p": {"electrons_per_atom": 0.5, "centre_eV": -3.73, "lower_mark_eV": -5.8, "upper_mark_eV": -0.6}, "Ga 4s": {"electrons_per_atom": 0.4, "centre_eV": -8.17, "lower_mark_eV": -9.0, "upper_mark_eV": -5.9}, "Ga 4p": {"electrons_per_atom": 0.6, "centre_eV": -5.95, "lower_mark_eV": -7.4, "upper_mark_eV": -4.1}, "F 2p": {"electrons_per_atom": 5.6, "centre_eV": -4.53, "lower_mark_eV": -6.8, "upper_mark_eV": -3.4}}, "shares_within_0.3_eV_of_the_valence_band_top_percent": {"In 5s": 81, "F 2p": 13, "In 5p": 5, "the rest": 1}, "shares_within_0.3_eV_of_the_conduction_band_bottom_percent": {"In 5p": 78, "F 2p": 7, "Ga 4s": 4, "In 5s": 1, "Ga 4p": 1, "the rest": 10}, "shares_of_the_highest_filled_state_percent": {"In 5s": 89, "F 2p": 8, "In 5p": 3}, "shares_of_the_lowest_empty_state_percent": {"In 5p": 82, "F 2p": 6, "Ga 4s": 2, "the rest": 10}}, "structure": {"cell": {"a": 7.504, "b": 7.32, "c": 7.323, "beta": 120.02}, "sites": [["In", "4i", 0.2559, 0, 0.4855], ["Ga", "4e", 0.25, 0.25, 0], ["F", "4g", 0, 0.1964, 0], ["F", "4i", 0.2615, 0, 0.9225], ["F", "8j", 0.1016, 0.3097, 0.7172]], "relaxed_in": "r²SCAN", "starting_structure": "a calculated one from the Open Quantum Materials Database"}, "ground_state": {"method": "r²SCAN", "program": "our DFT code", "energy_above_hull_meV_per_atom": 11, "magnetic_order": "none"}, "notes_on_the_results": {"notes": ["The remaining notes are on the crystal's structure and ground state.", "The crystal lies 11 meV per atom above another structure of this formula, one from OQMD in space group C2/c."]}, "run_times": {"this_property": ["Our DFT code, r²SCAN single point with density of states (12 atoms, 5×5×5 k-mesh, 12×12×12 k-mesh for the density of states): 27 s on 16 vCPUs (AMD EPYC)."]}}